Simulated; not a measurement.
{"material": "amorphous Hf₂La₂O₇ on InGaP₂", "family": "amorphous insulators on silicon, germanium and other cubic channels", "design": {"channel": "InGaP2", "host": "La", "guest": "Hf", "share": 0.5, "nitrogen": 0}, "what": "one periodic stack of amorphous Hf₂La₂O₇ and InGaP₂(001), with two interfaces", "formula": "Ga24Hf22In24La22O89P40", "method": "A stack is periodic, with two abrupt interfaces on InGaP₂(001), and has no native oxide, interlayer, hydrogen or fixed charge. Both of the channel's faces end in Ga and In. The insulator has just enough extra anions to take the electrons of the faces' cut bonds. The channel is an unstrained, ordered cell of eight atoms, and not a random alloy. The insulator was melted and quenched between the faces by the learned potential PET-MAD, with every mass set to 25 u, under restraints that keep the channel whole, its back bonds free of anions, the anions apart and the film unpolarised. Then r²SCAN relaxed it for up to about eight steps at one k-point, with the channel's inner planes held, and lined up the two sides by the potentials at their atoms. The insulator's edges are medians over 6 cells of the glass alone, which PET-MAD quenched and r²SCAN relaxed. They are from PBE0 with 1/ε∞ of exact exchange, in one snapshot of PET-MAD's zero-point and 300 K vibrations. The channel's edges are HSE06's at r²SCAN's lattice, with the valence edge raised as spin–orbit coupling raises r²SCAN's. The code is our DFT code, but for the channel's lattice and spin–orbit shift and the glass's ε∞, which are VASP's.", "check_against_measurements": {"summary": "This method failed its check, against internal photoemission from one group on 12 channels and photoemission from seven groups on silicon. Between channels, a change in the insulator's conduction edge over the channel's valence edge was 0.68 eV off (root mean square), where 0.5 was allowed and predicting no change gives 0.70. A change of insulator was 0.69 eV off for electrons, against 0.64, and 0.87 for holes, against 0.92. Without silica, both were about twice as far off as predicting no change. Against internal photoemission, the conduction edges of insulators other than silica lay 0.5 eV too low on silicon, on average, and 0.5 eV too high on germanium. Barriers for holes were 0.7 eV too high on average, and Al₂O₃'s and HfO₂'s on silicon 0.9 to 2.3 eV too high. Nine of the alloy channels weren't compared, SiGe among them. The channel's gap, which the barrier for electrons subtracts, is unchecked, as are the density, the permittivity and the bonds.", "properties": {}}, "caveats": ["The potential feels no long-range field, and it sets where the ions near the interface end up, and so the interface's dipole. Melting eight pairs again in r²SCAN moved their mean barriers by up to 0.7 eV, and the standard errors leave that out.", "A stack has a gap if r²SCAN gives it over 0.3 eV at its one k-point. The others are averaged in, and the mean is unsound if they are the majority.", "By our own rule, a cell is partly crystallised if its cations' strongest Bragg peak is over half a perfect crystal's. Glassy ones have 0.15 to 0.4 of it, and some lie between.", "The hybrid's gaps of these glasses can miss those of real films by about 2 eV either way. Silica's is 9.9 eV against a measured 8.9 (Afanas'ev and Stesmans, 2000)."], "this_stack": {"electron_barrier_ev": 1.837, "hole_barrier_ev": 2.184, "r2scan_gap_at_one_k_point_ev": 1.907}, "mean_of_all_stacks": {"electron_barrier_ev": 1.782, "hole_barrier_ev": 2.241, "percent_with_a_gap": 100.0}, "partly_crystallised": false, "strongest_bragg_peak_of_the_cations": 0.32, "mean_atom_of_the_channel_faces": {"bonds_to_insulator_anions": 2.25, "bonds_to_insulator_cations": 0.125, "bonds_along_the_face": 0.0, "share_with_under_four_bonds": 0.0}, "largest_force_left_ev_angstrom": 0.13, "quench_ps": 13.8, "structure_from_learned_potential": {"lattice_angstrom": [[11.355, 0.0, 0.0], [0.0, 11.355, 0.0], [0.0, 0.0, 31.306]], "sites_fractional": [["Ga", 0.0012, 0.9841, 0.45], ["In", 0.2429, 0.2564, 0.4502], ["Ga", 0.9895, 0.4931, 0.4383], ["In", 0.199, 0.7028, 0.4648], ["Ga", 0.5117, 0.0089, 0.4465], ["In", 0.7547, 0.2558, 0.4625], ["Ga", 0.4859, 0.4802, 0.4536], ["In", 0.7743, 0.7686, 0.4568], ["P", 0.1152, 0.3706, 0.4017], ["P", 0.3794, 0.1261, 0.4071], ["P", 0.1199, 0.8572, 0.4101], ["P", 0.3761, 0.6277, 0.4162], ["P", 0.6148, 0.3676, 0.4102], ["P", 0.8897, 0.1308, 0.4125], ["P", 0.6193, 0.8663, 0.4082], ["P", 0.8764, 0.6329, 0.4047], ["Ga", 0.9946, 0.2439, 0.3613], ["In", 0.2476, 0.9942, 0.3632], ["Ga", 0.9994, 0.7506, 0.361], ["In", 0.2571, 0.5064, 0.3624], ["Ga", 0.5001, 0.2505, 0.3628], ["In", 0.7531, 0.0032, 0.3649], ["Ga", 0.4977, 0.7483, 0.3643], ["In", 0.7419, 0.4955, 0.363], ["P", 0.1144, 0.125, 0.3174], ["P", 0.3856, 0.375, 0.3174], ["P", 0.1144, 0.625, 0.3174], ["P", 0.3856, 0.875, 0.3174], ["P", 0.6144, 0.125, 0.3174], ["P", 0.8856, 0.375, 0.3174], ["P", 0.6144, 0.625, 0.3174], ["P", 0.8856, 0.875, 0.3174], ["Ga", 0.0, 0.0, 0.272], ["In", 0.25, 0.25, 0.272], ["Ga", 0.0, 0.5, 0.272], ["In", 0.25, 0.75, 0.272], ["Ga", 0.5, 0.0, 0.272], ["In", 0.75, 0.25, 0.272], ["Ga", 0.5, 0.5, 0.272], ["In", 0.75, 0.75, 0.272], ["P", 0.1144, 0.375, 0.2267], ["P", 0.3856, 0.125, 0.2267], ["P", 0.1144, 0.875, 0.2267], ["P", 0.3856, 0.625, 0.2267], ["P", 0.6144, 0.375, 0.2267], ["P", 0.8856, 0.125, 0.2267], ["P", 0.6144, 0.875, 0.2267], ["P", 0.8856, 0.625, 0.2267], ["Ga", 0.0, 0.25, 0.1814], ["In", 0.25, 0.0, 0.1814], ["Ga", 0.0, 0.75, 0.1814], ["In", 0.25, 0.5, 0.1814], ["Ga", 0.5, 0.25, 0.1814], ["In", 0.75, 0.0, 0.1814], ["Ga", 0.5, 0.75, 0.1814], ["In", 0.75, 0.5, 0.1814], ["P", 0.1144, 0.125, 0.136], ["P", 0.3856, 0.375, 0.136], ["P", 0.1144, 0.625, 0.136], ["P", 0.3856, 0.875, 0.136], ["P", 0.6144, 0.125, 0.136], ["P", 0.8856, 0.375, 0.136], ["P", 0.6144, 0.625, 0.136], ["P", 0.8856, 0.875, 0.136], ["Ga", 0.008, 0.9976, 0.0895], ["In", 0.251, 0.2493, 0.089], ["Ga", 0.0046, 0.4928, 0.0906], ["In", 0.2506, 0.7534, 0.0887], ["Ga", 0.4991, 0.002, 0.0913], ["In", 0.7542, 0.2487, 0.088], ["Ga", 0.4955, 0.5054, 0.0906], ["In", 0.7547, 0.7461, 0.0937], ["P", 0.1264, 0.3834, 0.0399], ["P", 0.378, 0.113, 0.0436], ["P", 0.129, 0.8886, 0.041], ["P", 0.3902, 0.6335, 0.0421], ["P", 0.6131, 0.3839, 0.0447], ["P", 0.9047, 0.128, 0.0396], ["P", 0.6337, 0.8864, 0.0504], ["P", 0.8924, 0.6231, 0.0487], ["Ga", 0.0439, 0.2367, 0.9944], ["In", 0.2561, 0.0097, 0.9803], ["Ga", 0.014, 0.748, 0.0053], ["In", 0.2504, 0.5213, 0.9898], ["Ga", 0.4859, 0.2541, 0.0064], ["In", 0.796, 0.9652, 0.0025], ["Ga", 0.5231, 0.7692, 0.0052], ["In", 0.7293, 0.5435, 0.0046], ["O", 0.8639, 0.2065, 0.8731], ["O", 0.3115, 0.1259, 0.717], ["O", 0.9107, 0.9297, 0.888], ["O", 0.0124, 0.0642, 0.5874], ["O", 0.6127, 0.4456, 0.7746], ["O", 0.4432, 0.1504, 0.5354], ["La", 0.5182, 0.7681, 0.5246], ["O", 0.713, 0.9977, 0.9436], ["O", 0.3403, 0.5758, 0.9354], ["O", 0.6149, 0.6654, 0.9711], ["Hf", 0.0243, 0.9164, 0.7469], ["O", 0.1236, 0.7643, 0.7274], ["O", 0.372, 0.1025, 0.9339], ["O", 0.6082, 0.7815, 0.6535], ["Hf", 0.927, 0.674, 0.8238], ["La", 0.7804, 0.719, 0.5894], ["La", 0.2822, 0.0019, 0.5299], ["O", 0.6271, 0.9606, 0.7152], ["La", 0.2386, 0.1468, 0.7982], ["O", 0.9836, 0.3207, 0.5596], ["O", 0.9521, 0.6737, 0.8854], ["O", 0.7366, 0.2129, 0.8028], ["Hf", 0.0134, 0.6948, 0.6814], ["O", 0.1016, 0.532, 0.6769], ["O", 0.9877, 0.3849, 0.8588], ["Hf", 0.95, 0.0009, 0.6456], ["O", 0.0874, 0.2915, 0.6385], ["Hf", 0.5382, 0.0266, 0.9312], ["O", 0.7146, 0.7447, 0.5172], ["O", 0.0537, 0.0935, 0.847], ["O", 0.0955, 0.6328, 0.9744], ["O", 0.4016, 0.8879, 0.7154], ["Hf", 0.4614, 0.6801, 0.629], ["O", 0.12, 0.2652, 0.7432], ["O", 0.673, 0.3061, 0.5201], ["O", 0.4832, 0.5983, 0.8713], ["O", 0.8423, 0.9161, 0.6015], ["O", 0.5478, 0.876, 0.8864], ["O", 0.8835, 0.3708, 0.7677], ["O", 0.8281, 0.1074, 0.6629], ["O", 0.0729, 0.0088, 0.5038], ["Hf", 0.4924, 0.9626, 0.8318], ["La", 0.6066, 0.6509, 0.8177], ["O", 0.1738, 0.9702, 0.7704], ["O", 0.5799, 0.1871, 0.9637], ["La", 0.7761, 0.8037, 0.9117], ["O", 0.4235, 0.9228, 0.4855], ["O", 0.2434, 0.3474, 0.5804], ["Hf", 0.1168, 0.2117, 0.5795], ["Hf", 0.5598, 0.7912, 0.7169], ["O", 0.771, 0.4038, 0.6951], ["O", 0.8076, 0.54, 0.8129], ["O", 0.0756, 0.5662, 0.4842], ["O", 0.9821, 0.835, 0.8018], ["La", 0.1056, 0.8948, 0.8731], ["La", 0.536, 0.277, 0.8261], ["O", 0.2122, 0.2089, 0.5155], ["O", 0.0793, 0.5815, 0.8094], ["O", 0.3267, 0.951, 0.8402], ["O", 0.4658, 0.0681, 0.6556], ["La", 0.286, 0.7868, 0.7786], ["La", 0.8506, 0.033, 0.8303], ["Hf", 0.6367, 0.4564, 0.5516], ["Hf", 0.7678, 0.5131, 0.7447], ["Hf", 0.3683, 0.3046, 0.5366], ["Hf", 0.6304, 0.1074, 0.537], ["O", 0.2117, 0.8889, 0.9334], ["O", 0.898, 0.4023, 0.4755], ["Hf", 0.126, 0.7114, 0.5752], ["O", 0.2445, 0.7243, 0.8534], ["O", 0.8878, 0.8962, 0.478], ["O", 0.4816, 0.3883, 0.5731], ["O", 0.3694, 0.5972, 0.7847], ["O", 0.5156, 0.8275, 0.7889], ["Hf", 0.824, 0.3529, 0.831], ["O", 0.8887, 0.8201, 0.9768], ["O", 0.562, 0.0988, 0.8709], ["O", 0.3109, 0.5875, 0.6151], ["O", 0.7766, 0.4646, 0.9473], ["O", 0.0805, 0.5413, 0.58], ["Hf", 0.1832, 0.2145, 0.6898], ["Hf", 0.3022, 0.2674, 0.9235], ["Hf", 0.0462, 0.238, 0.888], ["O", 0.9211, 0.6068, 0.7328], ["O", 0.6377, 0.1629, 0.5984], ["O", 0.3534, 0.3514, 0.793], ["La", 0.2855, 0.516, 0.8493], ["O", 0.1186, 0.7827, 0.6328], ["La", 0.6489, 0.9839, 0.6342], ["O", 0.9811, 0.7794, 0.5537], ["O", 0.4191, 0.3543, 0.8861], ["O", 0.8901, 0.6246, 0.6404], ["O", 0.8058, 0.0825, 0.5295], ["La", 0.4318, 0.4627, 0.7382], ["O", 0.4519, 0.6493, 0.6929], ["O", 0.667, 0.6647, 0.742], ["O", 0.6223, 0.1055, 0.4708], ["O", 0.3913, 0.8227, 0.6039], ["O", 0.9107, 0.0483, 0.7586], ["O", 0.3859, 0.3537, 0.9744], ["La", 0.7851, 0.203, 0.7295], ["O", 0.6837, 0.3724, 0.8711], ["La", 0.5325, 0.2807, 0.6379], ["O", 0.5987, 0.9433, 0.5584], ["La", 0.3693, 0.7669, 0.9108], ["O", 0.3695, 0.3773, 0.4779], ["Hf", 0.9243, 0.9625, 0.5404], ["O", 0.6836, 0.4088, 0.6124], ["O", 0.2181, 0.2338, 0.8669], ["La", 0.2875, 0.9446, 0.654], ["La", 0.5275, 0.4851, 0.9286], ["O", 0.1632, 0.3907, 0.9228], ["O", 0.5532, 0.5455, 0.501], ["O", 0.2996, 0.3593, 0.6739], ["O", 0.1525, 0.1623, 0.9577], ["Hf", 0.9697, 0.4696, 0.5303], ["Hf", 0.2061, 0.4581, 0.631], ["O", 0.2353, 0.7633, 0.5269], ["La", 0.9878, 0.508, 0.9296], ["O", 0.2456, 0.0916, 0.5972], ["Hf", 0.484, 0.0705, 0.7215], ["O", 0.5747, 0.2219, 0.7118], ["O", 0.957, 0.2848, 0.9465], ["O", 0.938, 0.8639, 0.6887], ["O", 0.8205, 0.522, 0.5558], ["O", 0.4631, 0.8881, 0.9684], ["O", 0.7662, 0.7659, 0.8379], ["O", 0.5774, 0.6304, 0.5834], ["La", 0.872, 0.4194, 0.6314], ["O", 0.468, 0.0964, 0.7876], ["La", 0.7555, 0.255, 0.9333], ["La", 0.0669, 0.4661, 0.753], ["O", 0.1002, 0.0529, 0.6781]]}, "structure_after_r2scan": {"lattice_angstrom": [[11.355, 0.0, 0.0], [0.0, 11.355, 0.0], [0.0, 0.0, 31.306]], "sites_fractional": [["Ga", 0.9948, 0.9837, 0.4509], ["In", 0.2413, 0.2624, 0.4494], ["Ga", 0.9894, 0.4955, 0.4393], ["In", 0.2011, 0.704, 0.4641], ["Ga", 0.5117, 0.0056, 0.4464], ["In", 0.7539, 0.2526, 0.4633], ["Ga", 0.4855, 0.4832, 0.454], ["In", 0.7671, 0.768, 0.4593], ["P", 0.1124, 0.3733, 0.401], ["P", 0.3778, 0.127, 0.4079], ["P", 0.1165, 0.8582, 0.4107], ["P", 0.3763, 0.6294, 0.4153], ["P", 0.6139, 0.3666, 0.411], ["P", 0.889, 0.1319, 0.4124], ["P", 0.6198, 0.8657, 0.4074], ["P", 0.8739, 0.6344, 0.4062], ["Ga", 0.9943, 0.2437, 0.361], ["In", 0.2468, 0.9938, 0.3637], ["Ga", 0.9977, 0.7496, 0.3615], ["In", 0.2573, 0.5067, 0.3624], ["Ga", 0.4998, 0.2504, 0.3631], ["In", 0.7533, 0.003, 0.3651], ["Ga", 0.4978, 0.7485, 0.364], ["In", 0.7417, 0.495, 0.3637], ["P", 0.1144, 0.125, 0.3174], ["P", 0.3856, 0.375, 0.3174], ["P", 0.1144, 0.625, 0.3174], ["P", 0.3856, 0.875, 0.3174], ["P", 0.6144, 0.125, 0.3174], ["P", 0.8856, 0.375, 0.3174], ["P", 0.6144, 0.625, 0.3174], ["P", 0.8856, 0.875, 0.3174], ["Ga", 0.0, 0.0, 0.272], ["In", 0.25, 0.25, 0.272], ["Ga", 0.0, 0.5, 0.272], ["In", 0.25, 0.75, 0.272], ["Ga", 0.5, 0.0, 0.272], ["In", 0.75, 0.25, 0.272], ["Ga", 0.5, 0.5, 0.272], ["In", 0.75, 0.75, 0.272], ["P", 0.1144, 0.375, 0.2267], ["P", 0.3856, 0.125, 0.2267], ["P", 0.1144, 0.875, 0.2267], ["P", 0.3856, 0.625, 0.2267], ["P", 0.6144, 0.375, 0.2267], ["P", 0.8856, 0.125, 0.2267], ["P", 0.6144, 0.875, 0.2267], ["P", 0.8856, 0.625, 0.2267], ["Ga", 0.0, 0.25, 0.1814], ["In", 0.25, 0.0, 0.1814], ["Ga", 0.0, 0.75, 0.1814], ["In", 0.25, 0.5, 0.1814], ["Ga", 0.5, 0.25, 0.1814], ["In", 0.75, 0.0, 0.1814], ["Ga", 0.5, 0.75, 0.1814], ["In", 0.75, 0.5, 0.1814], ["P", 0.1144, 0.125, 0.136], ["P", 0.3856, 0.375, 0.136], ["P", 0.1144, 0.625, 0.136], ["P", 0.3856, 0.875, 0.136], ["P", 0.6144, 0.125, 0.136], ["P", 0.8856, 0.375, 0.136], ["P", 0.6144, 0.625, 0.136], ["P", 0.8856, 0.875, 0.136], ["Ga", 0.0075, 0.9974, 0.0894], ["In", 0.251, 0.2486, 0.0888], ["Ga", 0.004, 0.4915, 0.0904], ["In", 0.2509, 0.7523, 0.0883], ["Ga", 0.4974, 0.0025, 0.091], ["In", 0.7535, 0.2496, 0.088], ["Ga", 0.4943, 0.5056, 0.0903], ["In", 0.7528, 0.7475, 0.0934], ["P", 0.1254, 0.3815, 0.0409], ["P", 0.3753, 0.1112, 0.0431], ["P", 0.128, 0.8881, 0.041], ["P", 0.3858, 0.6291, 0.0418], ["P", 0.6121, 0.3831, 0.0452], ["P", 0.9023, 0.1266, 0.0408], ["P", 0.627, 0.8836, 0.05], ["P", 0.8895, 0.6218, 0.0494], ["Ga", 0.0404, 0.2355, 0.9953], ["In", 0.2549, 0.0031, 0.9784], ["Ga", 0.0109, 0.747, 0.0061], ["In", 0.2446, 0.5163, 0.9871], ["Ga", 0.4855, 0.2528, 0.0066], ["In", 0.7898, 0.9664, 0.0037], ["Ga", 0.5157, 0.766, 0.004], ["In", 0.7248, 0.5445, 0.0046], ["O", 0.8583, 0.1954, 0.8738], ["O", 0.2986, 0.1169, 0.7206], ["O", 0.9106, 0.9282, 0.8884], ["O", 0.0022, 0.0632, 0.5889], ["O", 0.6057, 0.4535, 0.772], ["O", 0.4378, 0.1512, 0.5314], ["La", 0.5101, 0.7672, 0.5295], ["O", 0.7059, 0.9931, 0.9448], ["O", 0.35, 0.5851, 0.9384], ["O", 0.613, 0.6658, 0.9706], ["Hf", 0.0189, 0.9111, 0.7465], ["O", 0.1214, 0.7626, 0.7256], ["O", 0.368, 0.1036, 0.935], ["O", 0.6141, 0.7802, 0.6558], ["Hf", 0.919, 0.6696, 0.8258], ["La", 0.7784, 0.7142, 0.5917], ["La", 0.275, 0.003, 0.5231], ["O", 0.6239, 0.97, 0.7164], ["La", 0.2337, 0.1423, 0.8007], ["O", 0.9893, 0.3201, 0.5605], ["O", 0.9426, 0.6711, 0.8877], ["O", 0.7335, 0.2101, 0.8034], ["Hf", 0.0117, 0.6882, 0.6804], ["O", 0.1046, 0.529, 0.6763], ["O", 0.9798, 0.3771, 0.8654], ["Hf", 0.942, 0.9975, 0.6465], ["O", 0.0846, 0.2796, 0.6397], ["Hf", 0.5334, 0.0237, 0.931], ["O", 0.709, 0.749, 0.5202], ["O", 0.0545, 0.0879, 0.8475], ["O", 0.0893, 0.6314, 0.9755], ["O", 0.4027, 0.8879, 0.7138], ["Hf", 0.4732, 0.6695, 0.6355], ["O", 0.1099, 0.2603, 0.7475], ["O", 0.6732, 0.3047, 0.5203], ["O", 0.4686, 0.5869, 0.8648], ["O", 0.8336, 0.9146, 0.6021], ["O", 0.5429, 0.872, 0.8865], ["O", 0.8795, 0.3712, 0.7693], ["O", 0.8223, 0.1058, 0.6639], ["O", 0.0642, 0.0112, 0.5048], ["Hf", 0.4886, 0.9593, 0.8317], ["La", 0.6109, 0.647, 0.8177], ["O", 0.1655, 0.9581, 0.775], ["O", 0.579, 0.1818, 0.9648], ["La", 0.7754, 0.8029, 0.914], ["O", 0.4254, 0.9141, 0.4842], ["O", 0.2548, 0.325, 0.5863], ["Hf", 0.1153, 0.2031, 0.5799], ["Hf", 0.5691, 0.7945, 0.7202], ["O", 0.7732, 0.3991, 0.6956], ["O", 0.8011, 0.5377, 0.8141], ["O", 0.0772, 0.5688, 0.4848], ["O", 0.9716, 0.8283, 0.8007], ["La", 0.1045, 0.8885, 0.8691], ["La", 0.5348, 0.275, 0.8256], ["O", 0.2046, 0.2152, 0.5148], ["O", 0.0619, 0.5679, 0.8148], ["O", 0.3252, 0.9521, 0.8431], ["O", 0.4545, 0.0713, 0.6552], ["La", 0.2832, 0.7767, 0.7736], ["La", 0.8442, 0.0238, 0.8298], ["Hf", 0.6363, 0.4557, 0.5515], ["Hf", 0.7705, 0.5107, 0.7448], ["Hf", 0.3635, 0.3038, 0.5352], ["Hf", 0.6229, 0.1089, 0.5372], ["O", 0.2057, 0.8857, 0.9312], ["O", 0.9023, 0.4014, 0.4766], ["Hf", 0.1194, 0.7135, 0.5725], ["O", 0.242, 0.7176, 0.8492], ["O", 0.8799, 0.8984, 0.4786], ["O", 0.4809, 0.386, 0.5692], ["O", 0.2881, 0.5653, 0.7725], ["O", 0.5093, 0.8198, 0.7889], ["Hf", 0.8253, 0.3491, 0.8317], ["O", 0.8838, 0.821, 0.9796], ["O", 0.5593, 0.0943, 0.8707], ["O", 0.3517, 0.5395, 0.6311], ["O", 0.7688, 0.4644, 0.9475], ["O", 0.099, 0.5395, 0.5783], ["Hf", 0.1702, 0.2055, 0.6943], ["Hf", 0.2972, 0.269, 0.925], ["Hf", 0.0367, 0.2215, 0.8908], ["O", 0.9241, 0.6027, 0.7319], ["O", 0.6263, 0.1646, 0.5984], ["O", 0.3557, 0.3411, 0.7946], ["La", 0.2719, 0.504, 0.8465], ["O", 0.1205, 0.7746, 0.6312], ["La", 0.6409, 0.9865, 0.6346], ["O", 0.9722, 0.7776, 0.5535], ["O", 0.4166, 0.3455, 0.8869], ["O", 0.8926, 0.6139, 0.6396], ["O", 0.799, 0.0843, 0.5303], ["La", 0.4191, 0.4516, 0.7355], ["O", 0.4633, 0.6514, 0.7018], ["O", 0.6832, 0.6753, 0.7447], ["O", 0.6215, 0.1028, 0.4707], ["O", 0.3873, 0.7964, 0.6078], ["O", 0.9054, 0.043, 0.7584], ["O", 0.3874, 0.3522, 0.9746], ["La", 0.7758, 0.2018, 0.7304], ["O", 0.6824, 0.3726, 0.8703], ["La", 0.5168, 0.2838, 0.637], ["O", 0.5873, 0.9468, 0.5599], ["La", 0.3645, 0.7654, 0.9071], ["O", 0.3647, 0.3842, 0.4775], ["Hf", 0.9148, 0.9636, 0.5415], ["O", 0.6761, 0.4064, 0.6128], ["O", 0.203, 0.2525, 0.8687], ["La", 0.2827, 0.936, 0.6525], ["La", 0.5223, 0.4847, 0.9262], ["O", 0.1733, 0.4074, 0.9323], ["O", 0.5536, 0.5483, 0.5013], ["O", 0.2875, 0.3442, 0.6802], ["O", 0.1425, 0.1617, 0.9548], ["Hf", 0.9732, 0.4682, 0.5309], ["Hf", 0.2093, 0.4452, 0.6336], ["O", 0.2347, 0.7672, 0.5265], ["La", 0.982, 0.5049, 0.9307], ["O", 0.2358, 0.0665, 0.5914], ["Hf", 0.474, 0.0717, 0.7211], ["O", 0.5597, 0.2274, 0.712], ["O", 0.9492, 0.2825, 0.9488], ["O", 0.9326, 0.8561, 0.6876], ["O", 0.8227, 0.5169, 0.5565], ["O", 0.4529, 0.8868, 0.9683], ["O", 0.7607, 0.7666, 0.8405], ["O", 0.5803, 0.6254, 0.586], ["La", 0.8671, 0.4073, 0.6307], ["O", 0.4634, 0.0912, 0.7878], ["La", 0.7484, 0.2563, 0.9328], ["La", 0.0796, 0.4726, 0.7535], ["O", 0.0934, 0.0417, 0.6799]]}, "definitions": "The barrier for holes is the channel's valence edge less the insulator's, and that for electrons is the insulator's conduction edge less the channel's. By our own rule, the glass's valence edge passes over one filled level for every 20 anions, which in oxides usually puts it 0.2 to 0.7 eV under the highest, and with nitrogen can put it further. Its conduction edge passes over up to as many empty levels that are spread over fewer than ten atoms.", "run_times": ["r²SCAN and HSE06 on the channel's crystal in our DFT code (8 atoms): 85 s on 16 vCPUs (Intel Xeon).", "melt, quench and vibrations of the glass with PET-MAD, 6 runs (99 atoms): 818 to 2,254 s each on 4 vCPUs (AMD EPYC, Intel Xeon).", "r²SCAN relaxation of the glass in our DFT code, 6 runs (99 atoms): 129 to 934 s each on 16 vCPUs (AMD EPYC, Intel Xeon).", "levels of the glass in our DFT code, once with HSE06 and twice with dielectric-dependent PBE0, 6 runs (99 atoms): 466 to 1,230 s each on 16 vCPUs (AMD EPYC, Intel Xeon).", "melt and quench of the insulator on the channel with PET-MAD, 10 runs (221 atoms): 504 to 1,746 s each on 16 vCPUs (AMD EPYC, Intel Xeon).", "r²SCAN relaxation of the stack in our DFT code, 10 runs (221 atoms): 222 to 866 s each on 16 vCPUs (AMD EPYC, Intel Xeon)."]}